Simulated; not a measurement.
{"formula": "AgMg2GeSe4", "space_group": "I-42m", "property": "a calculation that gave no result", "of": {"calculation": "the phonons' Boltzmann equation", "settings": {"functional": "r2SCAN", "temperature": 300, "grain": 100}}, "method": {"name": "the phonons' Boltzmann equation, for the crystal as relaxed in r²SCAN+rVV10", "program": "dft"}, "caution": "The crystal's structure or ground state is in some doubt; see the notes after the results.", "structure": {"cell": {"a": 6.056, "c": 11.479}, "sites": [["Ag", "2a", 0, 0, 0], ["Mg", "4d", 0, 0.5, 0.25], ["Ge", "2b", 0, 0, 0.5], ["Se", "8i", 0.2427, 0.2427, 0.3741]], "relaxed_in": "r²SCAN+rVV10", "starting_structure": "a calculated one from the Alexandria database"}, "ground_state": {"method": "r²SCAN+rVV10", "program": "dft", "energy_above_hull_meV_per_atom": 138, "magnetic_order": "ferromagnetic", "kind_of_order_is_decided_in_this_method": false}, "notes_on_the_results": {"notes": ["The conductivity isn't settled, since in 2 of the first 2 pairs of displaced supercells the electrons settled with other magnetic moments than the crystal's at rest. The supercells have other k-points and another smearing than the ground state, which can change a metal's moments too.", "The remaining notes are on the crystal's structure and ground state.", "The magnetic order is undecided, since the lowest states are too close to rank with confidence. DFT often gives a metal weak moments that the real one lacks, so this one's may not be real."]}, "run_times": {"this_calculation": ["Drawing of randomly displaced supercells: 2 s on 4 vCPUs (AMD EPYC).", "r²SCAN+rVV10 single point, 4 runs (spin-polarised): from 1.8 min (24 atoms, 36 k-points) to 5.8 min (40 atoms, 16 k-points) on 16 vCPUs (Intel Xeon), summing to 12 min.", "Together these used 3.2 vCPU-hours."]}}